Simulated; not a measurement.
{"formula": "Y2Ni5Ga4", "space_group": "Fmmm", "property": "magnetic ground state among collinear orders", "method": {"name": "r²SCAN", "program": "dft", "known_error": "On metals of V to Ni other than oxides and halides in our tests, it told rightly whether a magnet has a net moment or is an antiferromagnet in 82 of 96, made strong magnets' net moments 14% too large on average, and gave moments to 13 of 22 that have no magnetic order. Its competing phases and elements may have used any of our builds. Put on one zero, their energies agreed within 0.13 meV per atom in nine of ten, but about one magnetic run in fifty ended in another state."}, "notes": ["The moments are spins alone, and a site's is that within a sphere whose radius is about 0.4 of its atom's shortest bond.", "A label such as Ni1 counts that element's sites, in the structure's order.", "The polarisation is averaged over about 0.1 eV.", "Moments that are too large can reverse the polarisation's sign, as they do in iron.", "In our tests r²SCAN made most magnetic metals' net moments too large, a few by over half. A weak moment can be several times too large, and even a large one may not be real."], "caution": "Some of these results are doubtful; see the notes after them.", "structure": {"cell": {"a": 5.277, "b": 9.087, "c": 14.402}, "sites": [["Y", "8i", 0, 0, 0.3689], ["Ni", "4a", 0, 0, 0], ["Ni", "8e", 0.25, 0.25, 0], ["Ni", "8f", 0.25, 0.25, 0.25], ["Ga", "16m", 0, 0.1591, 0.1288]], "relaxed_in": "r²SCAN", "starting_structure": "a calculated one from the Alexandria database"}, "values": {"magnetic_order": "ferromagnetic", "kind_of_order_is_decided_in_this_method": false, "net_moment_μB_per_formula_unit": 0.22, "magnetisation_T": 0.015, "site_moments_μB": {"Ni1": 0.12, "Ni2": 0.09}, "spin_polarisation_at_fermi_level_percent": 5, "list_of_orders": [{"order": "spins opposed in all of the Ni1–Ni1 pairs at 7.67 Å", "energy_meV_per_magnetic_atom": -0.2}, {"order": "parallel spins", "energy_meV_per_magnetic_atom": 0}, {"order": "no moments", "energy_meV_per_magnetic_atom": 0.8}]}, "ground_state": {"method": "r²SCAN", "program": "dft", "energy_above_hull_meV_per_atom": 74}, "notes_on_the_results": {"notes": ["By their coarse meshes of k-points, the list's energies can be several meV off.", "The magnetic order is undecided, since the lowest states are too close to rank with confidence. The values are for one of them. DFT often gives a metal weak moments that the real one lacks, so this one's may not be real.", "This is the lowest state found from nine collinear starts. The list's distances and energies, per magnetic atom, are from rougher runs with fewer k-points, on the structure relaxed from parallel spins. With the two compared states relaxed and with the full k-points, none of them lies lower. The atoms that count as magnetic here are 3/5 of the Ni."]}}